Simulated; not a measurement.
{"formula": "Cu2HgSiSeS3", "space_group": "Cm", "property": "Seebeck coefficient against doping and temperature", "of": {"carriers": "electrons"}, "method": {"name": "Boltzmann equation at a constant relaxation time, on HSE06's bands with spin–orbit coupling, as our own script fitted them to its levels and r²SCAN's", "program": "Our DFT code and BoltzTraP2 26.3.1", "known_error": "In our tests on 16 doped crystals with gaps under 1 eV in r²SCAN, it missed 66 measured coefficients by 20 μV/K in the median, and nine in ten by under 70."}, "notes": ["BoltzTraP2 interpolated the bands from 569 k-points that symmetry leaves distinct, and misses further points near the edges by about 2 meV.", "Each mass is that of one parabolic band with as many electrons and the same conductivity or Seebeck coefficient.", "The values without an axis are for grains of all orientations side by side. In so low a symmetry the axes are the conductivity's principal ones, which are found anew at each doping and temperature.", "While one sign of carrier conducts, the coefficient depends on how the relaxation time changes with energy, and not on its length. The second set of values has scattering in proportion to the density of states, which in doped crystals missed measurements by more, nearly always falling short, and sometimes had the wrong sign.", "Doping only moves the Fermi level in the static crystal's bands, which is crude at 10²¹ per cm³. Phonon drag and polarons are left out, and whether the crystal can be so doped or so heated isn't calculated.", "The remaining notes are on the crystal's structure and ground state.", "r²SCAN puts Cu's and Ag's filled d levels too high, so such a compound's gap is typically 0.6 to 1.1 eV too narrow, and can close."], "caution": "Some of these results are doubtful; see the notes after them.", "values": {"net_doping_per_cm3": [1e+18, 1e+19, 1e+20, 1e+21], "seebeck_coefficient_microvolt_per_K": {"300 K": [-286, -118, -36, null], "600 K": [-382, -196, -81, null], "900 K": [-450, -260, -129, null]}, "seebeck_coefficient_with_scattering_by_density_of_states_microvolt_per_K": {"300 K": [-232, -76, 1, null], "600 K": [-321, -139, -9, null], "900 K": [-374, -184, -30, null]}, "seebeck_coefficient_by_axis_microvolt_per_K": {"best conducting": {"300 K": [-287, -118, -36, null], "600 K": [-383, -197, -83, null], "900 K": [-452, -263, -133, null]}, "second": {"300 K": [-288, -120, -39, null], "600 K": [-386, -200, -89, null], "900 K": [-458, -269, -141, null]}, "third": {"300 K": [-282, -114, -31, null], "600 K": [-375, -189, -64, null], "900 K": [-434, -244, -98, null]}}, "conductivity_over_relaxation_time_1e18_per_ohm_m_s": {"300 K": [0.14, 1.3, 9.6, null], "600 K": [0.12, 1.2, 9.4, null], "900 K": [0.11, 1.1, 9.0, null]}, "conductivity_over_relaxation_time_by_axis_1e18_per_ohm_m_s": {"best conducting": {"300 K": [0.16, 1.5, 12, null], "600 K": [0.15, 1.4, 11, null], "900 K": [0.13, 1.3, 11, null]}, "second": {"300 K": [0.14, 1.3, 11, null], "600 K": [0.13, 1.3, 11, null], "900 K": [0.12, 1.2, 10, null]}, "third": {"300 K": [0.11, 0.98, 6.6, null], "600 K": [0.094, 0.89, 6.2, null], "900 K": [0.082, 0.78, 5.6, null]}}, "undoped_seebeck_coefficient_microvolt_per_K": {"900 K": -464}, "undoped_seebeck_coefficient_with_scattering_by_density_of_states_microvolt_per_K": {"900 K": -760}, "undoped_seebeck_coefficient_by_axis_microvolt_per_K": {"best conducting": {"900 K": -471}, "second": {"900 K": -479}, "third": {"900 K": -434}}, "undoped_conductivity_over_relaxation_time_1e18_per_ohm_m_s": {"900 K": 0.0013}, "undoped_conductivity_over_relaxation_time_by_axis_1e18_per_ohm_m_s": {"best conducting": {"900 K": 0.0015}, "second": {"900 K": 0.0014}, "third": {"900 K": 0.00096}}, "undoped_carriers_of_each_sign_per_cm3": {"900 K": 9200000000000000.0}, "fermi_level_above_the_conduction_band_bottom_eV": {"300 K": [-0.02, 0.07, 0.32, null], "600 K": [-0.1, 0.04, 0.3, null], "900 K": [-0.2, -0.01, 0.27, null]}, "conductivity_mass_in_electron_masses": {"300 K": [0.21, 0.22, 0.29, null], "600 K": [0.23, 0.24, 0.3, null], "900 K": [0.25, 0.26, 0.31, null]}, "seebeck_mass_in_electron_masses": {"300 K": [0.2, 0.2, 0.26, null], "600 K": [0.21, 0.22, 0.31, null], "900 K": [0.24, 0.25, 0.36, null]}, "highest_power_factor_over_relaxation_time_1e10_W_per_m_K2_s": {"300 K": 3.8, "600 K": 14, "900 K": 27}, "doping_at_that_power_factor_per_cm3": {"300 K": 3e+20, "600 K": 3e+20, "900 K": 4e+20}, "seebeck_coefficient_at_that_power_factor_microvolt_per_K": {"300 K": -40, "600 K": -74, "900 K": -98}, "with_a_coefficient_of_at_least_100_microvolt_per_K": {"highest_power_factor_over_relaxation_time_1e10_W_per_m_K2_s": {"300 K": 1.8, "600 K": 5.3, "900 K": 27}, "doping_at_that_power_factor_per_cm3": {"300 K": 8e+18, "600 K": 5e+19, "900 K": 4e+20}, "seebeck_coefficient_at_that_power_factor_microvolt_per_K": {"300 K": -129, "600 K": -100, "900 K": -100}}, "gap_of_these_bands_eV": 1.39}, "structure": {"cell": {"a": 7.843, "b": 7.825, "c": 6.487, "beta": 126.53}, "sites": [["Cu", "4b", 0, 0.2352, 0], ["Hg", "2a", 0.4923, 0, 0.488], ["Si", "2a", 0.9786, 0, 0.4771], ["Se", "2a", 0.3418, 0, 0.7573], ["S", "2a", 0.8973, 0, 0.7409], ["S", "4b", 0.3579, 0.2832, 0.2236]], "relaxed_in": "r²SCAN", "starting_structure": "a calculated one from the Open Quantum Materials Database"}, "ground_state": {"method": "r²SCAN", "program": "our DFT code", "energy_above_hull_meV_per_atom": 30, "magnetic_order": "none"}, "repeats": [{"of": "Boltzmann transport at a constant relaxation time", "report": ["Where the record gives no value, any figure that this repeat has for it isn't a value either.", "VASP repeated HSE06, without spin–orbit coupling and on a coarser k-mesh, at 44 of the fit's k-points, chiefly those near the carriers' band edges. Its levels near the edges there differ from our DFT code's by up to 13 meV, and the fit was made again with those differences added. What the finer mesh and the coupling do to the bands is still our DFT code's, and is unchecked. The interpolation, the sums and what is assumed of the scattering are the same for both codes.", "The bands then have a gap of 1.38 eV.", "At the same dopings, the Seebeck coefficients in μV/K are −286, −118, −36 and none at 300 K; −381, −196, −81 and none at 600 K; −449, −260, −128 and none at 900 K.", "Undoped, the coefficient is −462 at 900 K.", "The doped conductivities over the relaxation time, in 10¹⁸/(Ω m s), are 0.14, 1.3, 9.7 and none at 300 K; 0.12, 1.2, 9.4 and none at 600 K; 0.11, 1.1, 9.0 and none at 900 K."], "run_times": {"this_calculation": ["Our DFT code, HSE06 single point with band energies, 8 runs (8 atoms, 16 k-points): from 14 s (bands at 5 k-points) to 19 s (bands at 6 k-points) on 16 vCPUs (AMD EPYC), summing to 2.1 min.", "BoltzTraP2, band interpolation and Boltzmann transport (8 atoms, 10 bands, 569 irreducible k-points): 44 s on 4 vCPUs (AMD EPYC).", "BoltzTraP2, band interpolation and search for valleys (8 atoms, 10 bands, 569 irreducible k-points): 41 s on 4 vCPUs (AMD EPYC)."]}}], "notes_on_the_results": {"notes": ["The bands are r²SCAN's, corrected by a fit to HSE06's own levels at 46 k-points. Near the edges the fit misses a point that is left out of it by about 6 meV, on average.", "The bands have a gap of 1.39 eV, against a gap of 0.58 eV in r²SCAN with spin–orbit coupling.", "Within 0.3 eV of their bottom, the conduction bands have minima at Γ (one valley).", "The undoped values hang on the gap, and the coefficient above all on the assumption that electrons and holes have the same relaxation time. At 900 K they hold only for a perfect crystal, since a real one's defects can outnumber so few carriers. At 900 K the coefficient can be tens of μV/K off, since the sums count no state over 18 kT from the Fermi level. At 300 and 600 K the gap is too wide for the sums to give them.", "A null Seebeck coefficient at one doping is where the Fermi level would lie over 0.5 eV beyond the gap, which wasn't calculated.", "The highest power factor is sought among the dopings of 10¹⁷ to 10²¹ per cm³ that give the coefficient the carriers' own sign, and leave the Fermi level within 0.5 eV of the gap. At 300, 600 and 900 K it is still rising at one of those limits. At 300, 600 and 900 K its coefficient is under 100 μV/K in size, so the carriers' own conduction of heat would leave a poor thermoelectric."]}, "run_times": {"this_property": ["Our DFT code, r²SCAN+SOC single point with band energies, 8 runs (8 atoms, 120 k-points): from 17 s (bands at 10 k-points) to 42 s (bands at 140 k-points) on 16 vCPUs (AMD EPYC), summing to 4.2 min.", "Our DFT code, HSE06+SOC single point with band energies, 2 runs (8 atoms, 3×3×3 k-mesh, light settings): 2.4 min (bands at 20 k-points) and 2.5 min (bands at 16 k-points) on 16 vCPUs (AMD EPYC).", "BoltzTraP2, band interpolation and Boltzmann transport (8 atoms, 10 bands, 569 irreducible k-points): 42 s on 4 vCPUs (AMD EPYC).", "BoltzTraP2, band interpolation and search for valleys (8 atoms, 10 bands, 569 irreducible k-points): 39 s on 4 vCPUs (AMD EPYC)."]}}